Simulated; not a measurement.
{"formula": "BS", "space_group": "R-3m", "property": "point defect", "of": {"defect": "As on S's site"}, "method": {"name": "DD-RSH-CAM supercell at one k-point, with the atoms held where r²SCAN+rVV10 left them after a search in PBEsol, and corrected for its size", "program": "VASP 6.6.1, with our DFT code for the band gap and the permittivities, and pydefect 0.10.1 for the correction", "known_error": "Four deep acceptors' levels were 0.4 to 1.2 eV deeper than measured."}, "notes": ["Charges from +1 to −1 were calculated, in a supercell of 64 atoms whose images lie 9.8 Å apart. There, at one mean-value k-point, away from Γ, VASP relaxed seven defect structures with PBEsol, and then, with r²SCAN+rVV10, the best at each charge that the defect held. A relaxation stops, often at its first step in the second functional, once it is predicted to gain under 4 meV more in the first or 8 meV in the second, and that gain is counted. One that runs out of steps may have up to 50 meV left. The size correction (after Kumagai and Oba) uses a static permittivity of 4.0 to 7.6 by axis.", "The remaining notes are on the crystal's structure and ground state.", "The gap in r²SCAN+rVV10 is typically 20 to 30% too narrow, by our tests."], "caution": "Some of these results are doubtful; see the notes after them.", "structure": {"cell": {"a": 3.05, "c": 20.446}, "sites": [["B", "6c", 0, 0, 0.0415], ["S", "6c", 0, 0, 0.251]], "relaxed_in": "r²SCAN+rVV10", "starting_structure": "a calculated one from the Open Quantum Materials Database"}, "values": {"stable_charges": null, "transition_levels": null}, "ground_state": {"method": "r²SCAN+rVV10", "program": "our DFT code", "energy_above_hull_meV_per_atom": 0, "magnetic_order": "none"}, "notes_on_the_results": {"notes": ["VASP then ran DD-RSH-CAM on three of the defect's structures and on the perfect cell, with the atoms held. Those are the states that were stable in r²SCAN or might become so, and the hybrid hasn't tested any other charge. The valence-band top is the perfect cell's highest level, moved by r²SCAN's step from its k-point to the true top, and the gap of 3.3 eV is DD-RSH-CAM's by our DFT code. DD-RSH-CAM's share of exact exchange falls from 100% at short range to 17% at long range, which is the inverse of the crystal's electronic permittivity, and is half way between at 0.3 Å.", "Its levels in DD-RSH-CAM aren't settled, since at a charge of +1 a carrier has a wide orbital, which in so small a cell gains up to 0.3 eV too much by exchange with itself.", "Counting from the valence-band top, the study from r²SCAN+rVV10's energies, in HSE06's gap of 3.0 eV, has (0/−1) at 0.36 eV. That puts (0/−1) 2.60 eV below HSE06's conduction-band bottom. Not all of that study's levels are settled.", "These further numbers aren't settled. By DD-RSH-CAM's own states, at +1, 0 and −1, (+1/0) lies 0.10 eV above the valence-band top, and (0/−1) lies 0.95 eV above the valence-band top. The energy of so spread a hole depends on the cell. At its one k-point, the perfect crystal's highest filled level lies 0.34 eV below the valence-band top, and the hole gains up to 0.32 eV by exchange with itself."]}, "run_times": {"this_property": ["Our DFT code, r²SCAN DFPT permittivity and Born charges with their ground state (4 atoms, 200 k-points, further k-points of its own for the field's response): 9 s on 4 vCPUs (Intel Xeon 6975P-C).", "Our DFT code, RPA@r²SCAN dielectric matrix at one q-point with its ground state (4 atoms, 16 k-points, 493 empty bands, 150 eV screening cutoff): 3 s on 4 vCPUs (AMD EPYC).", "Our DFT code, DD-RSH-CAM single point (4 atoms, 200 k-points): 7 s on 16 vCPUs (AMD EPYC).", "Our DFT code, DD-RSH-CAM's screened stand-in single point with band energies (4 atoms, 200 k-points, bands at 3 k-points): 14 s on 16 vCPUs (AMD EPYC).", "Our DFT code, r²SCAN single point, 2 runs (4 atoms): 2 s (200 k-points) and 3 s (722 k-points) on 4 vCPUs (Intel Xeon 6975P-C).", "Our DFT code, r²SCAN single point with band energies, 3 runs (4 atoms): from 5 s (200 k-points, bands at 34 k-points) to 12 s (200 k-points, bands at 105 k-points) on 4 vCPUs, summing to 22 s.", "Our DFT code, HSE06 single point with band energies (4 atoms, 200 k-points, bands at 3 k-points): 14 s on 16 vCPUs (AMD EPYC).", "Our DFT code, r²SCAN DFPT Γ-point phonons, permittivity and Born charges with their ground state (4 atoms, 200 k-points, further k-points of its own for the field's response): 16 s on 4 vCPUs (AMD EPYC).", "pydefect, finite-size charge corrections, 9 runs: 2 to 3 s each on 4 vCPUs (AMD EPYC), summing to 20 s.", "Its runs, timed or not, include those on the perfect crystal, and the semilocal search for the defect's structures."]}}